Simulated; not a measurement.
{"material": "amorphous Si₀.₆Hf₀.₄O₂ on Ge", "family": "amorphous insulators on silicon, germanium and other cubic channels", "design": {"channel": "Ge", "host": "Si", "guest": "Hf", "share": 0.4, "nitrogen": 0}, "what": "band alignment of amorphous Si₀.₆Hf₀.₄O₂ and Ge(001), as the mean of 10 stacks", "method": "A stack is periodic, with two abrupt interfaces on Ge(001), and has no native oxide, interlayer, hydrogen or fixed charge. The insulator has just enough extra anions to take the electrons of the faces' cut bonds. The insulator was melted and quenched between the faces by the learned potential PET-MAD, with every mass set to 25 u, under restraints that keep the channel whole, its back bonds free of anions, the anions apart and the film unpolarised. Then r²SCAN relaxed it for up to about eight steps at one k-point, with the channel's inner planes held, and lined up the two sides by the potentials at their atoms. The insulator's edges are medians over 6 cells of the glass alone, which PET-MAD quenched and r²SCAN relaxed. They are from PBE0 with 1/ε∞ of exact exchange, in one snapshot of PET-MAD's zero-point and 300 K vibrations. The channel's edges are HSE06's at r²SCAN's lattice, with the valence edge raised as spin–orbit coupling raises r²SCAN's. The code is our DFT code, but for the channel's lattice and spin–orbit shift and the glass's ε∞, which are VASP's. The optical permittivity is from r²SCAN in VASP.", "check_against_measurements": {"summary": "This method failed its check, against internal photoemission from one group on 12 channels and photoemission from seven groups on silicon. Between channels, a change in the insulator's conduction edge over the channel's valence edge was 0.68 eV off (root mean square), where 0.5 was allowed and predicting no change gives 0.70. A change of insulator was 0.69 eV off for electrons, against 0.64, and 0.87 for holes, against 0.92. Without silica, both were about twice as far off as predicting no change. Against internal photoemission, the conduction edges of insulators other than silica lay 0.5 eV too low on silicon, on average, and 0.5 eV too high on germanium. Barriers for holes were 0.7 eV too high on average, and Al₂O₃'s and HfO₂'s on silicon 0.9 to 2.3 eV too high. Nine of the alloy channels weren't compared, SiGe among them. The channel's gap, which the barrier for electrons subtracts, is unchecked, as are the density, the permittivity and the bonds.", "properties": {}}, "caveats": ["The potential feels no long-range field, and it sets where the ions near the interface end up, and so the interface's dipole. Melting eight pairs again in r²SCAN moved their mean barriers by up to 0.7 eV, and the standard errors leave that out.", "A stack has a gap if r²SCAN gives it over 0.3 eV at its one k-point. The others are averaged in, and the mean is unsound if they are the majority.", "By our own rule, a cell is partly crystallised if its cations' strongest Bragg peak is over half a perfect crystal's. Glassy ones have 0.15 to 0.4 of it, and some lie between.", "The hybrid's gaps of these glasses can miss those of real films by about 2 eV either way. Silica's is 9.9 eV against a measured 8.9 (Afanas'ev and Stesmans, 2000)."], "percent_of_stacks_with_a_gap": 100.0, "channel_gap_ev": 0.618, "values": {"electron_barrier_ev": 3.503, "hole_barrier_ev": 3.859, "insulator_gap_ev": 7.98, "density_g_cm3": 4.301, "optical_permittivity": 2.578}, "standard_errors_of_sampling": {"electron_barrier_ev": 0.203, "hole_barrier_ev": 0.171, "insulator_gap_ev": 0.139, "density_g_cm3": 0.071, "optical_permittivity": 0.025}, "standard_deviation_between_stacks_ev": 0.514, "with_the_glass_edges_from": {"r2scan": {"electron_barrier_ev": 2.754, "hole_barrier_ev": 1.944}, "hse06": {"electron_barrier_ev": 2.942, "hole_barrier_ev": 2.726}, "dielectric_dependent_pbe0_at_rest": {"electron_barrier_ev": 3.752, "hole_barrier_ev": 4.013}}, "partly_crystallised_but_counted_with_the_rest": {"stacks": "0 of 10", "cells_of_the_glass": "0 of 6"}, "definitions": "The barrier for holes is the channel's valence edge less the insulator's, and that for electrons is the insulator's conduction edge less the channel's. By our own rule, the glass's valence edge passes over one filled level for every 20 anions, which in oxides usually puts it 0.2 to 0.7 eV under the highest, and with nitrogen can put it further. Its conduction edge passes over up to as many empty levels that are spread over fewer than ten atoms.", "run_times": ["r²SCAN and HSE06 on the channel's crystal in our DFT code (8 atoms): 44 s on 16 vCPUs (Intel Xeon).", "melt, quench and vibrations of the glass with PET-MAD, 6 runs (105 atoms): 2,410 to 2,754 s each on 4 vCPUs (AMD EPYC).", "r²SCAN relaxation of the glass in our DFT code, 6 runs (105 atoms): 123 to 707 s each on 16 vCPUs (AMD EPYC, Intel Xeon).", "levels of the glass in our DFT code, once with HSE06 and twice with dielectric-dependent PBE0, 6 runs (105 atoms): 325 to 522 s each on 16 vCPUs (AMD EPYC).", "melt and quench of the insulator on the channel with PET-MAD, 10 runs (239 atoms): 685 to 4,599 s each on 16 vCPUs (AMD EPYC, Intel Xeon).", "r²SCAN relaxation of the stack in our DFT code, 10 runs (239 atoms): 248 to 460 s each on 16 vCPUs (AMD EPYC, Intel Xeon)."]}